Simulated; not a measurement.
{"formula": "BiFe2Cl8", "space_group": "C2/m", "property": "magnetic ordering temperature, exchange couplings and magnons", "method": {"name": "r²SCAN+U+rVV10 (U = 2.5 eV on Fe) fit to collinear orders' energies, with a classical Monte Carlo", "program": "The DFT code and UppASD 6.0.2", "known_error": "On oxides and fluorides with a U it was mostly too low, and came within a quarter of the measured ordering temperature for 7 of 9 in our first test but only 1 of 11 in a second, where it gave 0.1 to 2 times the measured one, and it was far too high for a ferromagnetic iodide."}, "notes": ["The couplings are from the energies of collinear orders, with the relaxed crystal held. 16 runs were made, in cells of up to 22 atoms. The k-meshes have 32 to 72 points.", "The magnons are from linear spin-wave theory without anisotropy.", "The Curie–Weiss temperature is much rougher than an ordering temperature, and can have the wrong sign where couplings compete.", "A coupling's neighbours are the number of such pairs that an atom of its first site has, on average.", "With the same couplings, quantum spins S would have mean-field and Curie–Weiss temperatures (S + 1)/S times as large as these classical ones.", "With a U the couplings and magnons may still be too strong. Classical spins order too low, which can hide that in the temperature.", "The values leave out spin–orbit coupling.", "The remaining notes are on the crystal's structure and ground state.", "In our tests on five chlorides and bromides, the gap in r²SCAN with a U was up to 1.5 eV too narrow.", "r²SCAN+U+rVV10 can choose the wrong magnetic order, or give one to a crystal that really has none."], "caution": "Some of these results are doubtful; see the notes after them.", "values": {"neel_temperature_K": 25, "mean_field_temperature_K": 147, "curie_weiss_temperature_K": 102, "model_keeps_the_order": true, "magnon_bandwidth_meV": 32, "fastest_magnon_speed_km_per_s": 1.6, "slowest_magnon_speed_km_per_s": 0.91, "mean_spins_with_what_they_induce_μB": {"Fe": 4.5}, "chief_couplings": [{"pair": "Fe–Fe", "distance_Å": 4.37, "neighbours": 2, "spins": "parallel", "J_meV": -0.34}, {"pair": "Fe–Fe", "distance_Å": 5.08, "neighbours": 1, "spins": "opposed", "J_meV": 3.2}, {"pair": "Fe–Fe", "distance_Å": 6.0, "neighbours": 2, "spins": "opposed", "J_meV": -0.7}, {"pair": "Fe–Fe", "distance_Å": 6.3, "neighbours": 2, "spins": "opposed", "J_meV": -3.1}, {"pair": "Fe–Fe", "distance_Å": 7.25, "neighbours": 1, "spins": "parallel", "J_meV": 32.8}, {"pair": "Fe–Fe", "distance_Å": 7.5, "neighbours": 4, "spins": "opposed", "J_meV": -0.38}]}, "structure": {"cell": {"a": 13.069, "b": 7.358, "c": 6.304, "beta": 96.91}, "sites": [["Bi", "2a", 0, 0, 0], ["Fe", "4i", 0.1917, 0, 0.629], ["Cl", "4i", 0.1812, 0, 0.2637], ["Cl", "4i", 0.3533, 0, 0.7586], ["Cl", "8j", 0.0929, 0.2309, 0.7468]], "relaxed_in": "r²SCAN+U+rVV10 (U = 2.5 eV on Fe)", "starting_structure": "a calculated one from the Alexandria database"}, "ground_state": {"method": "r²SCAN+U+rVV10", "program": "dft", "energy_above_hull_meV_per_atom": 119, "magnetic_order": "antiferromagnetic"}, "notes_on_the_results": {"notes": ["Those differ slightly, which adds to the error of any difference between the runs, and can by itself fail a check.", "They are fitted to E = −Σ J e·e over pairs of unit vectors, so a positive J favours parallel spins. There are 7 couplings, out to 7.5 Å, which take in those of longer bonds. Of the couplings, 1 is too small to tell from none, and taken as none. The fit misses the energies by 0.17 meV per spin, where those energies span 40 meV per spin.", "All of one atom's couplings add up to: Fe +38.0 meV. In such a sum each counts as positive where it favours this order. In the model, parallel spins lie 5.9 meV per spin above this order, with the structure held.", "In the model this order is stable against every small turn, so no spiral, canting or other order lies lower."]}, "run_times": {"this_property": ["r²SCAN+U+rVV10 single point, 15 runs (spin-polarised): from 13 s (11 atoms, 72 k-points) to 45 s (22 atoms, 32 k-points) on 16 vCPUs (Intel Xeon), summing to 5.7 min.", "r²SCAN+U+rVV10 single point (11 atoms, 72 k-points, spin-polarised): 1.7 min on 16 vCPUs (Intel Xeon).", "UppASD, classical Heisenberg Monte Carlo temperature scan with the model's ground state and spin waves (4 spins and 24 couplings per cell, supercells of some thousands of spins): 18 s on 16 vCPUs (AMD EPYC).", "Together these used 2.0 vCPU-hours."]}}